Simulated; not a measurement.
{"formula": "NbNi5Cu2", "space_group": "I4/mmm", "property": "plasma frequency and Fermi velocity", "method": {"name": "r²SCAN", "program": "The DFT code and BoltzTraP2 26.3.1", "known_error": "In our tests on 28 metals, its plasma frequencies missed the measured ones by 13% in the median and were mostly too high, most of all in the magnets Fe and FeSn, at 1.7 and 2.6 times the measured."}, "notes": ["BoltzTraP2 interpolated the bands from 525 irreducible k-points. The sums over the Fermi surface are at 300 K, without spin–orbit coupling. The plasma frequency is Drude's, unscreened. All electrons are taken to have one mean free path λ, which isn't calculated. Correlations that make electrons heavier are left out."], "values": {"plasma_frequency_eV": 3.02, "rms_fermi_velocity_1e5_m_per_s": 3.24, "resistivity_times_mean_free_path_1e-16_ohm_m2": 19.6, "lowest_plasma_frequency_eV": 2.73, "highest_plasma_frequency_eV": 3.54, "resistivity_times_mean_free_path_along_best_axis_1e-16_ohm_m2": 16.7, "resistivity_times_mean_free_path_along_worst_axis_1e-16_ohm_m2": 21.5}, "structure": {"cell": {"a": 3.635, "c": 13.904}, "sites": [["Nb", "2a", 0, 0, 0], ["Ni", "2b", 0, 0, 0.5], ["Ni", "8g", 0, 0.5, 0.1273], ["Cu", "4e", 0, 0, 0.252]], "relaxed_in": "r²SCAN", "starting_structure": "a calculated one from the Alexandria database"}, "ground_state": {"method": "r²SCAN", "program": "dft", "energy_above_hull_meV_per_atom": 28, "magnetic_order": "none"}, "notes_on_the_results": {"notes": ["The plasma frequency is 2.73 eV in the ab plane and 3.54 along c, with a root mean square of 3.02. On their own k-mesh, these sums have 0.38 states per eV and atom at the Fermi level.", "The resistivity times λ is 21.5 × 10⁻¹⁶ Ω m² in the ab plane and 16.7 along c, with a harmonic mean of 19.6."]}, "run_times": {"this_property": ["r²SCAN single point with band energies, 2 runs (8 atoms, 512 k-points): 15 s (bands at 87 k-points) and 23 s (bands at 212 k-points) on 4 vCPUs (AMD EPYC).", "r²SCAN single point with band energies, 3 runs (8 atoms, 512 k-points): from 11 s (bands at 320 k-points) to 14 s (bands at 525 k-points) on 16 vCPUs (AMD EPYC), summing to 37 s.", "BoltzTraP2, band interpolation and Boltzmann transport, 3 runs (8 atoms): from 4 s (8 bands, 87 irreducible k-points) to 7 s (8 bands, 525 irreducible k-points) on 4 vCPUs (AMD EPYC), summing to 16 s.", "Together these used 13 vCPU-minutes."]}}